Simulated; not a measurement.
{"formula": "V5In", "space_group": "Cmmm", "property": "electric field gradients and quadrupole couplings", "method": {"name": "r²SCAN", "program": "dft", "known_error": "In our tests on 74 crystals, none a known magnet or with a U, 83 quadrupole couplings lay typically 10% from the measured ones, but small ones can be far off, and in four salts with nearly degenerate d orbitals Fe's Mössbauer splittings were mostly 1.6 to 3 times too large."}, "notes": ["The gradients are for atoms at rest. Vzz is the tensor's principal value of largest size. A coupling is the size of eQVzz/h, for the isotope's tabulated quadrupole moment Q (Stone, IAEA, INDC(NDS)-0833, 2021). A site's number counts its element's sites in the structure's order.", "Spin–orbit coupling is left out, which can move the gradients at and beside In. In our tests it moved some heavy elements' by next to nothing, and Bi's in Bi₂Se₃ by over half.", "The gradients are those of the magnetic state, whose order, uneven filling of the orbitals or slight distortion can give a site a gradient or an asymmetry that the structure's symmetry forbids. Where it makes a site's atoms differ, the largest is given. An NQR line leaves out the hyperfine field of that order, which would split it.", "The remaining notes are on the crystal's structure and ground state.", "r²SCAN can give a metal moments that are too large, or that the real one lacks, and can choose the wrong order.", "r²SCAN's large moments on V made several metals' volumes over 5% too large in our tests."], "caution": "Some of these results are doubtful; see the notes after them.", "values": {"sites": {"V1": {"Vzz_1e21_V_per_m2": 2.02, "asymmetry": 0.03, "isotope": "51V", "quadrupole_coupling_size_MHz": 2.54, "highest_NQR_line_MHz": 0.543}, "V2": {"Vzz_1e21_V_per_m2": -3.11, "asymmetry": 0.01, "isotope": "51V", "quadrupole_coupling_size_MHz": 3.91, "highest_NQR_line_MHz": 0.837}, "V3": {"Vzz_1e21_V_per_m2": -2.54, "asymmetry": 0.51, "isotope": "51V", "quadrupole_coupling_size_MHz": 3.2, "highest_NQR_line_MHz": 0.667}, "In": {"Vzz_1e21_V_per_m2": 8.62, "asymmetry": 0.74, "Vzz_axis": "along c", "isotope": "115In", "quadrupole_coupling_size_MHz": 161, "highest_NQR_line_MHz": 25.6}}}, "structure": {"cell": {"a": 4.463, "b": 12.79, "c": 3.134}, "sites": [["V", "2a", 0, 0, 0], ["V", "4i", 0, 0.3163, 0], ["V", "4j", 0, 0.1645, 0.5], ["In", "2c", 0.5, 0, 0.5]], "relaxed_in": "r²SCAN", "starting_structure": "a calculated one from the Alexandria database"}, "ground_state": {"method": "r²SCAN", "program": "dft", "energy_above_hull_meV_per_atom": 17, "magnetic_order": "antiferromagnetic"}, "notes_on_the_results": {"notes": ["By Löwdin's projections, In's p orbital along the axis of Vzz holds 0.82 electrons, and the two across it 1.03 each on average. These counts move charge from anions to cations, so they compare only between sites with like neighbours, and to about 0.03 electron. In our tests such counts followed large changes of a gradient, but not always those of about 10%.", "At V1, V2 and V3, a coarser mesh of k-points may change the gradient by up to a quarter, or by 0.04 × 10²¹ V/m² where it is small."]}, "run_times": {"this_property": ["r²SCAN single point with electric field gradients, 2 runs (12 atoms, spin-polarised): 21 s (480 k-points) and 46 s (1,080 k-points) on 16 vCPUs (AMD EPYC).", "r²SCAN single point (12 atoms, 480 k-points, spin-polarised): 27 s on 16 vCPUs (AMD EPYC).", "Together these used 25 vCPU-minutes."]}}